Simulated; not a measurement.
{"formula": "TiAgB", "space_group": "R-3m", "property": "plasma frequency and Fermi velocity", "method": {"name": "r²SCAN", "program": "The DFT code and BoltzTraP2 26.3.1", "known_error": "In our tests on 28 metals, its plasma frequencies missed the measured ones by 13% in the median and were mostly too high, most of all in the magnets Fe and FeSn, at 1.7 and 2.6 times the measured."}, "notes": ["BoltzTraP2 interpolated the bands from 5753 irreducible k-points. The sums over the Fermi surface are at 300 K, without spin–orbit coupling. The plasma frequency is Drude's, unscreened. All electrons are taken to have one mean free path λ, which isn't calculated. Correlations that make electrons heavier are left out."], "values": {"plasma_frequency_eV": 2.47, "rms_fermi_velocity_1e5_m_per_s": 2.62, "resistivity_times_mean_free_path_1e-16_ohm_m2": 23.1, "lowest_plasma_frequency_eV": 2.15, "highest_plasma_frequency_eV": 2.61, "resistivity_times_mean_free_path_along_best_axis_1e-16_ohm_m2": 21.2, "resistivity_times_mean_free_path_along_worst_axis_1e-16_ohm_m2": 27.9}, "structure": {"cell": {"a": 3.005, "c": 30.271}, "sites": [["Ti", "6c", 0, 0, 0.0513], ["Ag", "6c", 0, 0, 0.2059], ["B", "6c", 0, 0, 0.3337]], "relaxed_in": "r²SCAN", "starting_structure": "a calculated one from the Alexandria database"}, "ground_state": {"method": "r²SCAN", "program": "dft", "energy_above_hull_meV_per_atom": 82, "magnetic_order": "none"}, "notes_on_the_results": {"notes": ["The plasma frequency is 2.61 eV in the ab plane and 2.15 along c, with a root mean square of 2.47. On their own k-mesh, these sums have 0.45 states per eV and atom at the Fermi level.", "The resistivity times λ is 21.2 × 10⁻¹⁶ Ω m² in the ab plane and 27.9 along c, with a harmonic mean of 23.1."]}, "run_times": {"this_property": ["r²SCAN single point with band energies, 6 runs (6 atoms, 675 k-points): from 7 s (bands at 111 k-points) to 37 s (bands at 320 k-points) on 4 vCPUs, summing to 1.8 min.", "r²SCAN single point with band energies, 5 runs (6 atoms, 675 k-points): from 9 s (bands at 765 k-points) to 39 s (bands at 1,918 k-points) on 16 vCPUs (Intel Xeon), summing to 96 s.", "BoltzTraP2, band interpolation and Boltzmann transport, 4 runs (6 atoms, 5 bands): from 4 s (111 irreducible k-points) to 21 s (1,909 irreducible k-points) on 4 vCPUs (Intel Xeon), summing to 35 s.", "BoltzTraP2, band interpolation and Boltzmann transport (6 atoms, 5 bands, 5,753 irreducible k-points): 2.2 min on 32 vCPUs (AMD EPYC).", "Together these used 1.8 vCPU-hours."]}}